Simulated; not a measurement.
{"material": "amorphous Zn₀.₆Ho₀.₄O₁.₂ on monolayer MoSe₂", "family": "amorphous insulators on monolayer channels", "design": {"channel": "MoSe2", "host": "Zn", "guest": "Ho", "share": 0.4, "nitrogen": 0}, "what": "one cell of amorphous Zn₀.₆Ho₀.₄O₁.₂", "formula": "Ho22Zn33O66", "method": "Quenched from the melt with the learned potential PET-MAD, which also gave the vibrations, and relaxed with its cell in r²SCAN (our DFT code). The gap with vibrations is from one snapshot, so its difference from the gap at rest is noisy. A gap is at Γ. It passes over one filled level for every 20 anions, and up to as many empty ones that are spread over fewer than ten atoms. The optical permittivity is from r²SCAN in VASP.", "check_against_measurements": {"summary": "This method failed its check, against 20 barriers for holes by photoemission on MoS₂ and WS₂ of one or more layers. A change of insulator was 1.31 eV off (root mean square), where 0.5 was allowed and predicting no change gives 1.28. The values were 1.0 eV off, and the worst, one each of TiO₂ and ZnO, 2.5 eV. Three changes of channel on silica were 0.95 eV off, against 0.57. Six conduction edges by internal photoemission were from 0.4 eV too low to 1.4 eV too high. These figures are from before hydrogen was tethered to the anions in the melt. The channel's gap, which the barrier for electrons subtracts, is unchecked, as are the density, the permittivity and the bonds.", "properties": {}}, "known_limit": "Where our DFT code holds a lanthanide's 4f shell in the core, it uses pslibrary's PAW files with an added f projector. That projector was set by agreement with VASP, so a repeat in VASP isn't wholly independent.", "caveats": ["The learned potential treated Ho as Y. DFT has Ho with its 4f shell in the core, so the edges leave out any 4f levels.", "By our own rule, a cell is partly crystallised if its cations' strongest Bragg peak is over half a perfect crystal's. Glassy ones have 0.15 to 0.4 of it, and some lie between.", "The hybrid's gaps of these glasses can miss those of real films by about 2 eV either way. Silica's is 9.9 eV against a measured 8.9 (Afanas'ev and Stesmans, 2000)."], "quench_ps": 15.3, "partly_crystallised": false, "density_g_cm3": 6.795, "optical_permittivity_zz": 3.713, "gap_ev": {"r2scan": 2.423, "hse06": 3.576, "dielectric_dependent_pbe0": 4.489, "dielectric_dependent_pbe0_with_vibrations": 4.127}, "cations": {"Ho": {"anions_around": 6.182, "median_bond_angstrom": 2.272}, "Zn": {"anions_around": 3.939, "median_bond_angstrom": 1.974}}, "largest_force_left_ev_angstrom": 0.026, "structure_from_learned_potential": {"lattice_angstrom": [[11.941, 0.0, 0.0], [0.0, 11.941, 0.0], [0.0, 0.0, 11.941]], "sites_fractional": [["O", 0.1199, 0.7634, 0.2022], ["O", 0.9366, 0.6162, 0.1287], ["O", 0.0482, 0.9458, 0.7177], ["O", 0.1452, 0.3715, 0.5384], ["O", 0.4114, 0.9841, 0.7544], ["O", 0.1673, 0.4905, 0.2508], ["O", 0.359, 0.0653, 0.9782], ["Zn", 0.5054, 0.5053, 0.0579], ["Zn", 0.4629, 0.1175, 0.8719], ["Zn", 0.4221, 0.9388, 0.0484], ["O", 0.9518, 0.0227, 0.2108], ["O", 0.2691, 0.6342, 0.7573], ["O", 0.9744, 0.4911, 0.4148], ["O", 0.5578, 0.8994, 0.3389], ["Ho", 0.2685, 0.7099, 0.587], ["O", 0.6206, 0.1039, 0.9029], ["Zn", 0.1663, 0.9306, 0.0425], ["Ho", 0.9947, 0.1212, 0.3656], ["Zn", 0.781, 0.6819, 0.1163], ["Zn", 0.7843, 0.0178, 0.2347], ["O", 0.2549, 0.1365, 0.5567], ["Zn", 0.2708, 0.0119, 0.8418], ["Zn", 0.1147, 0.0924, 0.6674], ["Ho", 0.584, 0.081, 0.6624], ["Zn", 0.8783, 0.187, 0.5858], ["Zn", 0.7253, 0.39, 0.974], ["Ho", 0.5869, 0.6084, 0.5899], ["Zn", 0.8351, 0.666, 0.8764], ["O", 0.7687, 0.0995, 0.6682], ["Ho", 0.3489, 0.521, 0.3459], ["Ho", 0.242, 0.4733, 0.0791], ["Ho", 0.1376, 0.2474, 0.9248], ["Zn", 0.4312, 0.3087, 0.122], ["O", 0.2447, 0.8871, 0.5441], ["Zn", 0.5228, 0.846, 0.4914], ["Zn", 0.7366, 0.1627, 0.4166], ["Ho", 0.0439, 0.8825, 0.5343], ["O", 0.1709, 0.372, 0.7747], ["O", 0.8138, 0.0124, 0.3964], ["O", 0.3909, 0.6914, 0.2659], ["Zn", 0.1054, 0.382, 0.3688], ["O", 0.7554, 0.0166, 0.0799], ["Ho", 0.5585, 0.7608, 0.2206], ["O", 0.663, 0.7601, 0.5208], ["O", 0.4638, 0.2127, 0.7431], ["Ho", 0.799, 0.4639, 0.7245], ["Zn", 0.8426, 0.4154, 0.466], ["O", 0.0038, 0.0886, 0.5517], ["O", 0.2922, 0.9235, 0.147], ["Zn", 0.8823, 0.9787, 0.7083], ["Ho", 0.5287, 0.3643, 0.5041], ["O", 0.2113, 0.6045, 0.4481], ["Ho", 0.6906, 0.9307, 0.9322], ["Ho", 0.5162, 0.0794, 0.3494], ["O", 0.3326, 0.0833, 0.3317], ["O", 0.8969, 0.3038, 0.6962], ["O", 0.213, 0.873, 0.8919], ["O", 0.5976, 0.1899, 0.4949], ["Zn", 0.2679, 0.2185, 0.4113], ["O", 0.2727, 0.2895, 0.0608], ["O", 0.0839, 0.4284, 0.9798], ["Ho", 0.1204, 0.5462, 0.8268], ["Zn", 0.2765, 0.7794, 0.2174], ["O", 0.3731, 0.3378, 0.4175], ["O", 0.5684, 0.3483, 0.0199], ["O", 0.7141, 0.4553, 0.5532], ["Zn", 0.3429, 0.0091, 0.6095], ["Zn", 0.4798, 0.8358, 0.7469], ["Ho", 0.0417, 0.6247, 0.3008], ["Zn", 0.0441, 0.3546, 0.6664], ["O", 0.0825, 0.7115, 0.6006], ["O", 0.0149, 0.872, 0.0117], ["O", 0.1345, 0.2308, 0.3163], ["O", 0.6748, 0.1447, 0.2664], ["Zn", 0.0243, 0.8847, 0.2585], ["O", 0.187, 0.6368, 0.9923], ["O", 0.4356, 0.4091, 0.6516], ["Ho", 0.6451, 0.1724, 0.0849], ["O", 0.8675, 0.258, 0.4336], ["Zn", 0.0853, 0.5385, 0.5401], ["O", 0.3945, 0.4873, 0.934], ["O", 0.4863, 0.9987, 0.5305], ["Zn", 0.0508, 0.852, 0.8467], ["O", 0.2117, 0.1491, 0.7812], ["O", 0.1291, 0.0921, 0.0466], ["O", 0.8289, 0.5036, 0.9201], ["Zn", 0.2525, 0.9813, 0.4148], ["O", 0.8461, 0.9947, 0.8662], ["Zn", 0.9492, 0.4914, 0.0258], ["O", 0.7881, 0.6563, 0.7132], ["O", 0.8688, 0.8527, 0.598], ["Ho", 0.2754, 0.1259, 0.1544], ["O", 0.4671, 0.1609, 0.1686], ["Zn", 0.7294, 0.8042, 0.668], ["O", 0.1007, 0.9703, 0.3761], ["O", 0.9641, 0.7793, 0.3811], ["O", 0.4033, 0.4572, 0.1784], ["O", 0.7409, 0.7579, 0.2505], ["O", 0.6941, 0.34, 0.8084], ["O", 0.9948, 0.6948, 0.847], ["O", 0.6319, 0.9008, 0.7474], ["O", 0.9776, 0.1809, 0.8962], ["Ho", 0.5176, 0.3777, 0.8209], ["Ho", 0.2902, 0.2924, 0.6575], ["Zn", 0.5783, 0.7092, 0.9668], ["Ho", 0.8087, 0.1918, 0.8364], ["O", 0.7412, 0.7518, 0.9677], ["Ho", 0.9437, 0.0476, 0.0228], ["O", 0.5033, 0.5376, 0.4465], ["O", 0.5748, 0.5523, 0.7683], ["Zn", 0.9458, 0.6883, 0.6771], ["O", 0.6106, 0.6167, 0.0971], ["O", 0.7934, 0.2524, 0.0198], ["Zn", 0.0524, 0.7168, 0.049], ["Zn", 0.2855, 0.732, 0.9054], ["Ho", 0.7896, 0.8315, 0.4097], ["O", 0.5513, 0.8586, 0.0622], ["O", 0.4481, 0.7429, 0.8791], ["Zn", 0.4205, 0.5909, 0.8055], ["O", 0.4519, 0.746, 0.6089], ["O", 0.9902, 0.5164, 0.6843]]}, "structure_after_r2scan": {"lattice_angstrom": [[11.9, 0.15, 0.009], [0.15, 11.916, 0.203], [0.009, 0.203, 11.796]], "sites_fractional": [["O", 0.1257, 0.7687, 0.2008], ["O", 0.9425, 0.6206, 0.1349], ["O", 0.0539, 0.9461, 0.7151], ["O", 0.1346, 0.3767, 0.5435], ["O", 0.4104, 0.9846, 0.7536], ["O", 0.1721, 0.4904, 0.2518], ["O", 0.3568, 0.0737, 0.9708], ["Zn", 0.5118, 0.5013, 0.0679], ["Zn", 0.4602, 0.1144, 0.854], ["Zn", 0.4233, 0.9466, 0.045], ["O", 0.9499, 0.0315, 0.209], ["O", 0.2663, 0.6353, 0.7559], ["O", 0.9713, 0.4986, 0.4149], ["O", 0.5468, 0.9029, 0.3293], ["Ho", 0.2716, 0.7045, 0.5816], ["O", 0.6174, 0.1004, 0.8962], ["Zn", 0.164, 0.932, 0.0474], ["Ho", 0.9926, 0.126, 0.3612], ["Zn", 0.7841, 0.6835, 0.1228], ["Zn", 0.784, 0.0188, 0.2344], ["O", 0.2488, 0.1349, 0.5591], ["Zn", 0.2658, 0.013, 0.8412], ["Zn", 0.1158, 0.0952, 0.664], ["Ho", 0.5886, 0.0785, 0.6526], ["Zn", 0.8772, 0.1919, 0.5772], ["Zn", 0.7406, 0.3737, 0.981], ["Ho", 0.5925, 0.6097, 0.5852], ["Zn", 0.8352, 0.662, 0.8788], ["O", 0.7705, 0.0996, 0.661], ["Ho", 0.3493, 0.5153, 0.3513], ["Ho", 0.2458, 0.4709, 0.0805], ["Ho", 0.1368, 0.2504, 0.9238], ["Zn", 0.4338, 0.3028, 0.1194], ["O", 0.2475, 0.8832, 0.5406], ["Zn", 0.5199, 0.8458, 0.4847], ["Zn", 0.7333, 0.1712, 0.4073], ["Ho", 0.0491, 0.8838, 0.5333], ["O", 0.1653, 0.3774, 0.7766], ["O", 0.8098, 0.0116, 0.397], ["O", 0.3967, 0.6858, 0.2726], ["Zn", 0.0988, 0.3858, 0.3724], ["O", 0.7524, 0.0039, 0.0796], ["Ho", 0.5587, 0.762, 0.2191], ["O", 0.6656, 0.7627, 0.5171], ["O", 0.4806, 0.2184, 0.7206], ["Ho", 0.7887, 0.4677, 0.7301], ["Zn", 0.8411, 0.4199, 0.4676], ["O", 0.0008, 0.0876, 0.5475], ["O", 0.2958, 0.9271, 0.149], ["Zn", 0.8866, 0.979, 0.7031], ["Ho", 0.5198, 0.3599, 0.5399], ["O", 0.208, 0.6065, 0.4423], ["Ho", 0.6946, 0.9273, 0.9286], ["Ho", 0.5155, 0.0821, 0.3457], ["O", 0.3316, 0.0928, 0.3309], ["O", 0.886, 0.3088, 0.6855], ["O", 0.2164, 0.8723, 0.8987], ["O", 0.5945, 0.1942, 0.4898], ["Zn", 0.2637, 0.2206, 0.4128], ["O", 0.2743, 0.2892, 0.0604], ["O", 0.0873, 0.4296, 0.9834], ["Ho", 0.1186, 0.5508, 0.8279], ["Zn", 0.2831, 0.7799, 0.2204], ["O", 0.3623, 0.3374, 0.4566], ["O", 0.5784, 0.343, 0.028], ["O", 0.7119, 0.4572, 0.5563], ["Zn", 0.3433, 0.0076, 0.6052], ["Zn", 0.481, 0.834, 0.7446], ["Ho", 0.0524, 0.6292, 0.3048], ["Zn", 0.0344, 0.3588, 0.6778], ["O", 0.0859, 0.7099, 0.6014], ["O", 0.0133, 0.878, 0.0141], ["O", 0.1286, 0.2371, 0.3189], ["O", 0.672, 0.1455, 0.2596], ["Zn", 0.0264, 0.8903, 0.256], ["O", 0.1898, 0.6347, 0.9919], ["O", 0.41, 0.4241, 0.6818], ["Ho", 0.6421, 0.1608, 0.0768], ["O", 0.8635, 0.2637, 0.4229], ["Zn", 0.0797, 0.5428, 0.5448], ["O", 0.4035, 0.4834, 0.9399], ["O", 0.488, 0.9989, 0.5263], ["Zn", 0.0513, 0.8555, 0.8508], ["O", 0.2119, 0.1558, 0.7799], ["O", 0.1257, 0.0953, 0.0476], ["O", 0.8315, 0.4982, 0.9291], ["Zn", 0.2544, 0.9824, 0.4093], ["O", 0.8484, 0.9964, 0.8636], ["Zn", 0.9551, 0.4973, 0.0345], ["O", 0.784, 0.6575, 0.7163], ["O", 0.8738, 0.8491, 0.5998], ["Ho", 0.2764, 0.1244, 0.1498], ["O", 0.467, 0.1495, 0.1617], ["Zn", 0.7285, 0.8065, 0.6658], ["O", 0.1018, 0.9746, 0.3727], ["O", 0.9703, 0.7831, 0.3818], ["O", 0.4056, 0.4467, 0.1873], ["O", 0.7385, 0.7548, 0.2572], ["O", 0.6977, 0.3359, 0.8186], ["O", 0.9934, 0.6988, 0.8503], ["O", 0.6315, 0.9024, 0.7453], ["O", 0.9806, 0.1845, 0.8822], ["Ho", 0.5205, 0.3705, 0.8323], ["Ho", 0.2788, 0.3006, 0.6525], ["Zn", 0.5776, 0.706, 0.9677], ["Ho", 0.8102, 0.1885, 0.8248], ["O", 0.7404, 0.7479, 0.9699], ["Ho", 0.9383, 0.058, 0.0207], ["O", 0.4952, 0.5277, 0.4629], ["O", 0.5855, 0.5319, 0.7578], ["Zn", 0.9439, 0.6932, 0.6777], ["O", 0.6099, 0.6157, 0.1049], ["O", 0.8022, 0.2254, 0.0181], ["Zn", 0.0569, 0.7201, 0.0494], ["Zn", 0.2915, 0.7276, 0.9007], ["Ho", 0.796, 0.8314, 0.4097], ["O", 0.5487, 0.8557, 0.0542], ["O", 0.4533, 0.7245, 0.8677], ["Zn", 0.4184, 0.5728, 0.7908], ["O", 0.4534, 0.7448, 0.6065], ["O", 0.9825, 0.5213, 0.6923]]}, "run_times": ["r²SCAN and HSE06 on the channel in our DFT code, 2 runs (3 to 12 atoms): 10 to 58 s each on 16 vCPUs (AMD EPYC).", "melt, quench and vibrations of the glass with PET-MAD, 6 runs (121 atoms): 2,553 to 4,402 s each on 4 vCPUs (AMD EPYC).", "r²SCAN relaxation of the glass in our DFT code, 6 runs (121 atoms): 184 to 1,174 s each on 16 vCPUs (AMD EPYC, Intel Xeon).", "levels of the glass in our DFT code, once with HSE06 and twice with dielectric-dependent PBE0, 6 runs (121 atoms): 358 to 782 s each on 16 vCPUs (AMD EPYC, Intel Xeon).", "melt and quench of the film with PET-MAD, 16 runs (155 atoms): 1,091 to 3,408 s each on 4 vCPUs (AMD EPYC, Intel Xeon).", "relaxation of the sheet on the film with PET-MAD and D3, 16 runs (191 atoms): 357 to 1,257 s each on 4 vCPUs (AMD EPYC).", "r²SCAN+rVV10 relaxation of the stack in our DFT code, 15 runs (191 atoms): 108 to 207 s each on 16 vCPUs (AMD EPYC, Intel Xeon).", "r²SCAN+rVV10 relaxation of the stack in our DFT code, with no result as it stopped with an error, 2 runs: 289 to 311 s each on 16 vCPUs (AMD EPYC)."]}